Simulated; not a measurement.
{"subject": "Diffusion of one Co adatom on Ta(110) with Sn in a quarter of its top layer", "series": ["Adatoms on Ta(110) with Sn in a quarter of its top layer, in which the adatom changes", "Co adatoms on Ta(110), with a solute in a quarter of its top layer, in which the solute changes"], "substrate": "The cell has Sn₄Ta₆₀ and one adatom, in 11.41 × 11.41 Å at 109°, and is 22.5 Å high. It was cut from the bcc crystal (a = 3.294 Å in r²SCAN+rVV10), with close-packed rows along x, and its lowest 32 atoms are held. The added element's arrangement is a chosen model, p(2×2), and wasn't compared with others, such as mixed, clustered or misfitted ones. The clean slab was relaxed in each semilocal method, also from one random shake, which found nothing lower by over 0.02 eV. No other reconstruction was tried, whatever the real face does.", "method": {"r²SCAN+rVV10": "Plane-wave PAW in the DFT code, with a cutoff of 510 eV (the middle of a smooth one), 3 × 3 k-points centred on Γ, Gaussian smearing of 0.15 eV extrapolated to zero, and a dipole correction. Spin is collinear, with a free moment. Each site and saddle is converged to 0.03 eV/Å on DFT's own forces, and each saddle's DFT curvature along its path is negative or nearly zero, unless a doubt says otherwise. Forces had an SCF tolerance of 1e-6 eV an atom, which is looser than the default. Each energy had the default, and the program's search for lower electronic states.", "PBEsol": "Converged in the same way at its own lattice constant (-0.4%), with a cutoff of 420 eV. Its points began at r²SCAN+rVV10's, and it had no search of its own for other sites or paths.", "RPBE": "Converged in the same way at its own lattice constant (+1.4%), with a cutoff of 420 eV. Its points began at r²SCAN+rVV10's, and it had no search of its own for other sites or paths.", "search": "The learned potential PET-OMat-S v1.0.0, corrected to this case's 28 r²SCAN+rVV10 points, proposed the structures. From 13 unlike places it found 2 sites and traced 9 paths between sites, and 5 exchanges with one surface atom, of which DFT followed the lowest if it came within about 0.6 eV of the hops. Every energy here is DFT's, but which sites a saddle joins, and the stability of each point in other directions, rest on that corrected potential.", "left_out": "The energies have no zero-point or thermal part, and no spin–orbit coupling. The cell is neutral, and the surface has no defects but those named."}, "known_errors": ["No measurement on a strained, capped, alloyed or partly covered metal was compared. Against 87 measured barriers on flat faces, mostly of metals, r²SCAN+rVV10's median error is 26% (0.08 eV), more often too high than too low, which misses our mark of 20%. Between cases that share an adatom or a substrate and differ by over 0.1 eV, it has the right order in 169 of 186 pairs, with a mean error of 47% of the mean difference. The measurements have errors too, and those of different laboratories sometimes differ severalfold. On the 67 that all three have, the median errors are 25% in r²SCAN+rVV10, 26% in PBEsol and 19% in RPBE.", "Against 26 measured adsorption energies of metal atoms, nearly all on metals, r²SCAN+rVV10's median error is 26% (0.53 eV; always guessing the measured median gives 15%), and it binds too strongly in 21. That misses our mark of 10%.", "A harder search from other starts, begun on another potential, was made for 24 random cases of this sort. It changed none of 31 barriers by over 0.03 eV, and 2 more had a value in only one of the searches. Rearranged structures are only met by chance, and it met one over 0.1 eV below the usual search's lowest in 1 of those cases. In one its lowest site was 1.6 eV (20%) higher.", "In 15 random cases on flat metals, two more layers with a finer k-mesh and more vacuum changed barriers by a mean of 0.01 eV (2% of their mean size) and at most 0.03 eV, and adsorption energies by a mean of 0.04 eV (1% or less of their mean size) and at most 0.14 eV. In 1 case the larger cell gave no barrier. In one more the two cells' lowest sites were unlike structures, 2.8 eV apart.", "In 11 random cases on flat metals, a wider cell changed barriers by a mean of 0.01 eV (3% of their mean size) and at most 0.07 eV, and adsorption energies by a mean of 0.04 eV (1% of their mean size) and at most 0.11 eV. In one more the two cells' lowest sites were unlike structures, 1.1 eV apart."], "meanings": "An adsorption energy is from the clean slab and the free atom, and is negative where the atom binds. A barrier for hopping is the highest saddle on the lowest route that was found from the adatom's lowest site to a copy of it, less that site's energy. A structure counts as rearranged, and not as a site, if an atom of the slab has left its place, or if the adatom lies over 2 Å below where it would touch the slab from above (by covalent radii). In an exchange the adatom takes a surface atom's place, and that atom becomes the adatom. Its barrier also counts from the lowest site.", "energies_eV": {"barrier for hopping, in the easiest direction": {"r²SCAN+rVV10": 0.972, "PBEsol": 1.329, "RPBE": 1.21}, "barrier for exchange with a surface atom": {"r²SCAN+rVV10": 0.774, "PBEsol": 0.603, "RPBE": 0.596}, "adsorption energy": {"r²SCAN+rVV10": -4.077, "PBEsol": -5.171, "RPBE": -3.918}}, "agreement_between_methods": ["The barrier for hopping spans 0.357 eV among these 3 methods, or 31% of their mean size.", "The adsorption energy spans 1.253 eV among these 3 methods, or 29% of their mean size.", "Of the easiest hop and exchange, exchange is lower in r²SCAN+rVV10, PBEsol and RPBE.", "They agree on the sign of each energy that more than one of them gives."], "rates_per_second": {"about": "At 25, 100, 250 and 400 °C, for crossing one copy of that saddle from the site that its barrier counts from, by transition-state theory with no tunnelling or recrossing. Every method takes r²SCAN+rVV10's prefactors, which treat the adatom alone, on a held slab, as a quantum harmonic oscillator. The prefactors haven't been checked against measurements, and an error of 0.1 eV in a barrier changes a rate 49-fold at 25 °C and 5.6-fold at 400 °C.", "hopping, in the easiest direction": {"prefactor": "3.0e12, 3.0e12, 3.0e12, 3.0e12 (from vibrations of 2.6, 4.0 and 5.6 THz at the site, and 3.6 and 5.4 THz across the saddle)", "r²SCAN+rVV10": "1.1e-4, 2.2e-1, 1.3e3, 1.6e5", "PBEsol": "1.0e-10, 3.4e-6, 4.7e-1, 3.4e2", "RPBE": "1.1e-8, 1.4e-4, 6.6e0, 2.6e3", "fastest_over_slowest": "1.1e6, 6.6e4, 2.7e3, 4.7e2"}, "exchange with a surface atom": {"prefactor": "3.0e12, 3.0e12, 3.0e12, 3.0e12 (assumed to be that for hopping in the easiest direction, so these rates may be tenfold off or more)", "r²SCAN+rVV10": "2.5e-1, 1.1e2, 1.1e5, 4.8e6", "PBEsol": "1.9e2, 2.2e4, 4.7e6, 9.2e7", "RPBE": "2.6e2, 2.7e4, 5.4e6, 1.0e8", "fastest_over_slowest": "1.0e3, 2.5e2, 52, 22"}}, "routes_in_r²SCAN+rVV10": {"barrier for hopping, in the easiest direction": "Routes of this height span the whole plane. On the corrected potential one of them has 3 moves, of 2.5, 0.0 and 3.2 Å, and advances by (-1.9, 5.4) Å. A move of under 0.3 Å is the surface's own rearrangement, such as a dimer's flip.", "barrier for exchange with a surface atom": "On the corrected potential the Sn atom that is pushed out ends 2.9 Å from where the adatom was."}, "sites_and_saddles_in_r²SCAN+rVV10": {"lowest site": {"place": "0.3 Å from a long bridge (the lattice's own site)", "nearest_neighbours_A": "2 Ta at 2.44, 1 Ta at 2.57", "height_over_the_clean_slab's_outermost_atom_A": 1.28, "most_displaced_atom_of_the_slab": "Sn, by 0.06 Å", "adatom's_Bader_charge_e": -0.53, "adatom's_Hirshfeld_moment_muB": 1.63, "cell's_moment_muB": 1.21, "change_in_the_work_function_eV": -0.13, "atoms_around_the_adatom_A": "Co 0.00 0.00 0.00; Ta -1.20 -1.22 -1.74; Ta 0.75 1.54 -1.74; Ta 1.67 -1.18 -1.56; Sn -2.13 1.50 -1.27; Ta -0.24 0.17 -3.97; Sn -0.25 -3.92 -1.28; Sn 3.61 1.55 -1.28"}, "saddle of the hop": {"energy_over_the_lowest_site_eV": 0.972, "place": "0.4 Å from a short bridge", "nearest_neighbours_A": "1 Ta at 2.38", "height_over_the_clean_slab's_outermost_atom_A": 1.59, "most_displaced_atom_of_the_slab": "Sn, by 0.19 Å", "adatom's_Bader_charge_e": -0.2, "adatom's_Hirshfeld_moment_muB": 2.04, "cell's_moment_muB": 1.81, "change_in_the_work_function_eV": -0.2, "adatom's_rough_share_of_the_motion_along_the_path": 0.93, "atoms_around_the_adatom_A": "Co 0.00 0.00 0.00; Ta 1.09 -0.03 -2.12; Sn -1.92 -0.02 -1.74; Ta 0.08 2.59 -1.85; Ta -0.86 -2.72 -2.03; Ta 1.98 -2.72 -1.88"}, "saddle of the exchange": {"energy_over_the_lowest_site_eV": 0.774, "nearest_neighbours_A": "2 Ta at 2.33, 1 Ta at 2.42, 1 Sn at 2.44", "height_over_the_clean_slab's_outermost_atom_A": 0.39, "most_displaced_atom_of_the_slab": "Sn, by 1.45 Å, with its neighbours 1 Co at 2.44, 1 Ta at 2.78, 2 Ta at 2.88 Å", "adatom's_Bader_charge_e": -0.89, "adatom's_Hirshfeld_moment_muB": 0.77, "cell's_moment_muB": 0.71, "change_in_the_work_function_eV": 0.14, "adatom's_rough_share_of_the_motion_along_the_path": 0.61, "atoms_around_the_adatom_A": "Co 0.00 0.00 0.00; Ta -1.89 1.05 -0.87; Ta 1.63 -1.43 -0.87; Ta -1.33 -1.88 -0.75; Sn 1.36 1.92 0.62; Ta -0.18 -0.26 -2.90; Ta -0.19 3.82 -0.89; Ta 3.67 1.09 -0.89; Ta 1.68 2.38 -2.87; Ta -1.18 2.46 -3.10; Ta 2.72 -0.29 -3.10"}, "end of the exchange": {"nearest_neighbours_A": "1 Sn at 2.51, 1 Ta at 2.51, 1 Ta at 2.56, 2 Ta at 2.57, 2 Ta at 2.86", "height_over_the_clean_slab's_outermost_atom_A": -0.74, "most_displaced_atom_of_the_slab": "Sn, by 1.83 Å, with its neighbours 1 Co at 2.51, 1 Ta at 2.90, 2 Ta at 3.00 Å", "place": "in the place of the atom that it pushed out", "adatom's_Bader_charge_e": -0.97, "adatom's_Hirshfeld_moment_muB": 1.29, "cell's_moment_muB": 1.41, "change_in_the_work_function_eV": 0.15, "atoms_around_the_adatom_A": "Co 0.00 0.00 0.00; Sn 0.69 0.98 2.21; Ta -0.92 -1.30 -1.94; Ta 1.01 1.42 -1.87; Ta -2.55 0.05 0.30; Ta 0.90 -2.39 0.30; Ta 2.84 0.11 0.30; Ta -0.84 2.72 0.30; Ta 1.97 -1.28 -1.95; Ta -1.87 1.43 -1.95; Ta -1.89 -2.67 0.37; Ta 2.00 2.83 0.41"}, "other site 1": {"energy_over_the_lowest_site_eV": 0.091, "place": "a long bridge (the lattice's own site)", "nearest_neighbours_A": "1 Ta at 2.40, 1 Sn at 2.52, 2 Ta at 2.53", "height_over_the_clean_slab's_outermost_atom_A": 1.07, "most_displaced_atom_of_the_slab": "Sn, by 0.61 Å", "adatom's_Bader_charge_e": -0.56, "adatom's_Hirshfeld_moment_muB": 1.58, "cell's_moment_muB": 1.54, "change_in_the_work_function_eV": 0.0, "atoms_around_the_adatom_A": "Co 0.00 0.00 0.00; Ta 1.19 1.48 -1.47; Sn -1.53 -1.73 -1.01; Ta 1.49 -1.42 -1.48; Ta -1.67 1.20 -1.48; Ta -0.07 -0.09 -3.63"}}, "clean_surface": {"work_function_eV": {"r²SCAN+rVV10": 4.42, "PBEsol": 4.4, "RPBE": 4.17}, "top_layer's_d_band_centre_from_the_Fermi_level_eV": {"r²SCAN+rVV10": {"Ta": 1.08}}}, "free_atom": {"moment_muB": {"r²SCAN+rVV10": 3.0, "PBEsol": 3.0, "RPBE": 3.0}}, "notes_on_the_results": {"doubts": ["The methods give the adatom unlike spins at its lowest site, with 1.6 μB in r²SCAN+rVV10, 0.0 μB in PBEsol and 0.4 μB in RPBE."]}, "run_times": ["r²SCAN+rVV10 relaxation of a bulk metal in the DFT code (1 atoms): 12 s on 8 vCPUs (AMD EPYC).", "r²SCAN+rVV10 relaxation of a clean slab (64 atoms): 951 s on 16 vCPUs (AMD EPYC).", "search for sites and paths on the learned potential PET-OMat-S v1.0.0 (65 atoms): 531 s on 8 vCPUs (AMD EPYC).", "r²SCAN+rVV10 single points that steer the search in the DFT code, 6 runs (65 atoms): 777 to 1,961 s each on 16 vCPUs (AMD EPYC, AMD EPYC 9755, Intel Xeon, Intel Xeon 6975P-C).", "search for sites and paths on the learned potential PET-OMat-S v1.0.0, corrected to the DFT points so far, 2 runs (65 atoms): 363 to 376 s each on 8 vCPUs (AMD EPYC, Intel Xeon).", "r²SCAN+rVV10 points that settle a minimum, and its search for lower states, in the DFT code, 3 runs (65 atoms): 2,367 to 3,581 s each on 16 vCPUs (AMD EPYC 9755, Intel Xeon, Intel Xeon 6975P-C).", "convergence of a site or saddle in the DFT code, with no result as it ran out of memory, 2 runs: 1,305 to 3,029 s each on 16 vCPUs (AMD EPYC, Intel Xeon 6975P-C).", "r²SCAN+rVV10 points that settle a saddle, and its search for lower states, in the DFT code, 2 runs (65 atoms): 2,580 to 3,326 s each on 32 vCPUs (AMD EPYC 9755).", "r²SCAN+rVV10 single point of a clean slab, with the search for lower states, in the DFT code (64 atoms): 2,869 s on 16 vCPUs (Intel Xeon Platinum 8488C).", "r²SCAN+rVV10 states of a free atom in the DFT code (1 atoms): 152 s on 8 vCPUs (AMD EPYC).", "r²SCAN+rVV10 single points for the adatom's vibrations in the DFT code, 2 runs (65 atoms): 2,419 to 3,316 s each on 16 vCPUs (AMD EPYC, Intel Xeon 6975P-C).", "PBEsol relaxation of a bulk metal in the DFT code (1 atoms): 8 s on 8 vCPUs (AMD EPYC).", "PBEsol relaxation of a clean slab, 2 runs (64 atoms): 50 to 671 s each on 16 vCPUs (Intel Xeon).", "PBEsol single point of a clean slab, with the search for lower states, in the DFT code (64 atoms): 907 s on 16 vCPUs (Intel Xeon).", "PBEsol states of a free atom in the DFT code (1 atoms): 26 s on 8 vCPUs (AMD EPYC).", "PBEsol points that settle a minimum, and its search for lower states, in the DFT code, 2 runs (65 atoms): 703 to 3,477 s each on 16 vCPUs (AMD EPYC, Intel Xeon Platinum 8259CL).", "PBEsol points that settle a saddle, and its search for lower states, in the DFT code, 2 runs (65 atoms): 1,155 to 1,472 s each on 16 vCPUs (Intel Xeon 6975P-C).", "RPBE relaxation of a bulk metal in the DFT code (1 atoms): 9 s on 8 vCPUs (AMD EPYC).", "RPBE relaxation of a clean slab, 2 runs (64 atoms): 75 to 497 s each on 16 vCPUs (AMD EPYC, Intel Xeon 6975P-C).", "RPBE single point of a clean slab, with the search for lower states, in the DFT code (64 atoms): 573 s on 16 vCPUs (AMD EPYC).", "RPBE states of a free atom in the DFT code (1 atoms): 30 s on 8 vCPUs (AMD EPYC).", "RPBE points that settle a minimum, and its search for lower states, in the DFT code, 2 runs (65 atoms): 1,684 to 2,555 s each on 16 vCPUs (Intel Xeon).", "RPBE points that settle a saddle, and its search for lower states, in the DFT code, 2 runs (65 atoms): 1,147 to 1,191 s each on 16 vCPUs (AMD EPYC, Intel Xeon)."]}